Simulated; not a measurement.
{"formula": "CaRuAsF", "space_group": "P4/nmm", "property": "Bader charges", "method": {"name": "r²SCAN, with Bader's analysis of the density", "program": "our DFT code", "known_error": "In our tests on over 100 crystals, our DFT code's and VASP's mean charges of an element differed by 0.01 e in the median, and by about 0.3 e at most, in perchlorates, where our DFT code's match a calculation with all the electrons."}, "notes": ["A Bader charge is not an oxidation state: in a salt it's usually smaller, and in an alloy it also counts how the atoms share the space.", "Our own script averages the atoms' charges, and gives any maximum of the density on a bond between two like atoms of a non-metal or metalloid to those atoms.", "Electrons between the atoms, as in an electride, count as an atom's unless the density has a maximum there."], "values": {"mean_charges_e": {"Ca": 1.6, "Ru": -0.24, "As": -0.49, "F": -0.87}, "mean_basin_volumes_Å3": {"Ca": 12.5, "Ru": 18.2, "As": 22.2, "F": 13.5}}, "structure": {"origin_choice": 2, "cell": {"a": 4.053, "c": 8.082}, "sites": [["Ca", "2c", 0.25, 0.25, 0.3492], ["Ru", "2a", 0.75, 0.25, 0], ["As", "2c", 0.25, 0.25, 0.8367], ["F", "2b", 0.75, 0.25, 0.5]], "relaxed_in": "r²SCAN", "starting_structure": "a calculated one, made by putting other elements into a structure from the Materials Project or the Crystallography Open Database and relaxing it with the learned potential PET-OMat"}, "ground_state": {"method": "r²SCAN", "program": "our DFT code", "energy_above_hull_meV_per_atom": 0, "magnetic_order": "none"}, "run_times": {"this_property": ["Our DFT code, r²SCAN single point with Bader charges (8 atoms, 648 k-points): 20 s on 4 vCPUs (AMD EPYC)."]}}